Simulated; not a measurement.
{"formula": "MnSn4Se5", "space_group": "I4", "property": "magnetic ordering temperature, exchange couplings and magnons", "method": {"name": "r²SCAN+rVV10 fit to collinear orders' energies, with a classical Monte Carlo", "program": "The DFT code and UppASD 6.0.2", "known_error": "On insulators in our tests, it came within a quarter of the measured ordering temperature for 8 of 17, and was mostly too high."}, "notes": ["These values belong to the calculated collinear order, which may well not be the real one, and another order would have others.", "The couplings are from the energies of collinear orders, with the relaxed crystal held. 12 runs were made, in cells of up to 40 atoms. The k-meshes have 20 to 54 points.", "The model leaves out anisotropy, which can hold a collinear order against a small gain.", "The Curie–Weiss temperature is much rougher than an ordering temperature, and can have the wrong sign where couplings compete.", "A coupling's neighbours are the number of such pairs that an atom of its first site has, on average.", "With the same couplings, quantum spins S would have mean-field and Curie–Weiss temperatures (S + 1)/S times as large as these classical ones.", "For Cr, Mn, Fe and Ni, r²SCAN's couplings are about 1.2 to 2.2 times too strong (judging by Alaei et al., arXiv:2504.15764). Classical spins order too low, which partly hides that in the temperature.", "The values leave out spin–orbit coupling.", "The remaining notes are on the crystal's structure and ground state.", "A non-collinear magnetic order, of which none was calculated, may be lower.", "Without a U, the gap in r²SCAN+rVV10 of a compound with moments on an open d shell can be several times too narrow.", "r²SCAN+rVV10 can choose the wrong magnetic order, or give one to a crystal that really has none."], "caution": "Some of these results are doubtful; see the notes after them.", "structure": {"cell": {"a": 9.305, "c": 5.984}, "sites": [["Mn", "2a", 0, 0, 0], ["Sn", "8c", 0.1046, 0.2964, 0.5207], ["Se", "2a", 0, 0, 0.5521], ["Se", "8c", 0.098, 0.2738, 0.0426]], "relaxed_in": "r²SCAN+rVV10", "starting_structure": "a calculated one from the Alexandria database"}, "values": {"neel_temperature_K": null, "mean_field_temperature_K": null, "curie_weiss_temperature_K": -75, "model_keeps_the_order": false, "magnon_bandwidth_meV": null, "mean_spins_with_what_they_induce_μB": {"Mn": 5.0}, "chief_couplings": [{"pair": "Mn–Mn", "distance_Å": 5.98, "neighbours": 2, "spins": "opposed", "J_meV": -6.98}, {"pair": "Mn–Mn", "distance_Å": 7.23, "neighbours": 8, "spins": "half opposed", "J_meV": -0.18}, {"pair": "Mn–Mn", "distance_Å": 9.31, "neighbours": 4, "spins": "half opposed", "J_meV": -1.0}]}, "ground_state": {"method": "r²SCAN+rVV10", "program": "dft", "energy_above_hull_meV_per_atom": 63, "magnetic_order": "antiferromagnetic"}, "notes_on_the_results": {"notes": ["They are fitted to E = −Σ J e·e over pairs of unit vectors, so a positive J favours parallel spins. There are 3 couplings, out to 9.3 Å, which take in those of longer bonds. The fit misses the energies by 0.27 meV per spin, where those energies span 19 meV per spin. So large a misfit could hide weak couplings that matter, so the results are rough. One of the orders lies 2.2 meV per spin below the calculated order.", "All of one atom's couplings add up to: Mn +14.0 meV. In such a sum each counts as positive where it favours this order. In the model, parallel spins lie 17 meV per spin above this order, with the structure held.", "Cooled in UppASD, the model ends in a spiral or canted state, 2.0 meV per spin below this order. That gain is 22.4% of the cooled state's energy. In that state the Mn–Mn pairs at 7.23 Å that are opposed in this order have a mean cosine of 0.00, and the Mn–Mn pairs at 9.31 Å that are parallel in this order have a mean cosine of −1.00.", "In a classical Monte Carlo (UppASD) the cooled state orders at 38 K, against 70 K in mean field. Since that state isn't the collinear order that was calculated, neither of its temperatures is given as a value."]}, "run_times": {"this_property": ["r²SCAN+rVV10 single point, 12 runs (spin-polarised): from 17 s (20 atoms, 54 k-points) to 46 s (40 atoms, 20 k-points) on 16 vCPUs (AMD EPYC), summing to 6.4 min.", "UppASD, classical Heisenberg Monte Carlo temperature scan with the model's ground state (2 spins and 14 couplings per cell, supercells of some thousands of spins): 29 s on 16 vCPUs (AMD EPYC).", "Together these used 1.8 vCPU-hours."]}}